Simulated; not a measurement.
{"formula": "Y3Cu3Sb4", "space_group": "I-43d", "property": "Bader charges", "method": {"name": "r²SCAN, with Bader's analysis of the density", "program": "our DFT code", "known_error": "In our tests on over 100 crystals, our DFT code's and VASP's mean charges of an element differed by 0.01 e in the median, and by about 0.3 e at most, in perchlorates, where our DFT code's match a calculation with all the electrons."}, "notes": ["A Bader charge is not an oxidation state: in a salt it's usually smaller, and in an alloy it also counts how the atoms share the space.", "Our own script averages the atoms' charges, and gives any maximum of the density on a bond between two like atoms of a non-metal or metalloid to those atoms.", "The values leave out spin–orbit coupling."], "caution": "The crystal's structure or ground state is in some doubt; see the notes after the results.", "values": {"mean_charges_e": {"Y": 1.72, "Cu": -0.51, "Sb": -0.91}, "mean_basin_volumes_Å3": {"Y": 16.0, "Cu": 16.4, "Sb": 30.5}}, "structure": {"cell": {"a": 9.569}, "sites": [["Y", "12a", 0.375, 0, 0.25], ["Cu", "12b", 0.875, 0, 0.25], ["Sb", "16c", 0.0782, 0.0782, 0.0782]], "relaxed_in": "r²SCAN", "starting_structure": "a calculated one from the Materials Project"}, "ground_state": {"method": "r²SCAN", "program": "our DFT code", "energy_above_hull_meV_per_atom": 8, "magnetic_order": "none"}, "notes_on_the_results": {"notes": ["The remaining notes are on the crystal's structure and ground state.", "In r²SCAN, a gap as narrow as this crystal's is often half the real one, or less."]}, "run_times": {"this_property": ["Our DFT code, r²SCAN single point with Bader charges (20 atoms, 5×5×5 k-mesh): 39 s on 4 vCPUs (AMD EPYC)."]}}